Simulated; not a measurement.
{"formula": "Li3YBi2Se6", "space_group": "C2/m", "property": "orbital make-up of the electronic states", "method": {"name": "r²SCAN, with Löwdin's projections of the states", "program": "our DFT code", "known_error": "In our tests on 61 crystals, our DFT code and VASP agreed within 0.05 eV on a centre and 1 point on a share nine times in ten, but another choice of orbitals often changes a share by 10 to 60% of itself, and typically moves a centre by 0.1 eV, or by 0.3 for an early metal's d and 0.7 for a metal's p."}, "notes": ["Our DFT code projects the states on free atoms' orbitals, made orthogonal by Löwdin's method, and our own script averages over energy, so counts and shares are approximate.", "A shell's centre is the mean energy of the middle 80% of its filled states, over all its element's atoms, and its marks are the means around their 10% and 90% points. Its count includes its share of the bonds, so a formally empty shell has one too.", "Energies are from the valence-band top, and states are counted down to −17 eV. A shell may have gaps between its marks, so its centre is a mean and needn't be a level. Weight in a distant band can pull a mark far out, and the centre too.", "The shares of the highest filled and the lowest empty state are means over any states that are degenerate with them. Those within 0.3 eV can differ, since a flatter band nearby can outweigh that state.", "The rest of the states lies in shells that aren't named, such as most elements' outer s, or in no orbital, as between the atoms. Most metals' empty p shells aren't projected on, so their neighbours' counts and shares take in part of that weight.", "The d shell of Y is wide enough to take in part of the neighbours' states, so its weight in the filled states can be too high.", "These states are calculated without spin–orbit coupling, which would split Bi 6p and Se 4p.", "The remaining notes are on the crystal's structure and ground state.", "Without spin–orbit coupling, the gap in r²SCAN of a compound of Pb, Bi or Po can be far wider than the real one, as it is in PbTe and Bi₂Te₃.", "With spin–orbit coupling a gap in r²SCAN is usually too narrow, so it needn't be nearer the real one than the gap without."], "structure": {"cell": {"a": 7.114, "b": 12.345, "c": 6.974, "beta": 109.79}, "sites": [["Li", "2a", 0, 0, 0], ["Li", "4g", 0, 0.3211, 0], ["Y", "2d", 0, 0.5, 0.5], ["Bi", "4h", 0, 0.1652, 0.5], ["Se", "4i", 0.2579, 0, 0.7581], ["Se", "8j", 0.2492, 0.3366, 0.7582]], "relaxed_in": "r²SCAN", "starting_structure": "a calculated one from the Alexandria database"}, "values": {"filled_shells": {"Y 4d": {"electrons_per_atom": 1.7, "centre_eV": null, "lower_mark_eV": null, "upper_mark_eV": -1.0}, "Bi 6s": {"electrons_per_atom": 2.0, "centre_eV": -10.08, "lower_mark_eV": -13.4, "upper_mark_eV": -3.0}, "Bi 6p": {"electrons_per_atom": 2.2, "centre_eV": null, "lower_mark_eV": null, "upper_mark_eV": -2.1}, "Se 4p": {"electrons_per_atom": 4.8, "centre_eV": -2.09, "lower_mark_eV": -4.0, "upper_mark_eV": -0.8}}, "shares_within_0.3_eV_of_the_valence_band_top_percent": {"Se 4p": 83, "Bi 6s": 11, "Y 4d": 3, "Bi 6p": 1, "the rest": 2}, "shares_within_0.3_eV_of_the_conduction_band_bottom_percent": {"Bi 6p": 56, "Se 4p": 20, "Y 4d": 2, "the rest": 22}, "shares_of_the_highest_filled_state_percent": {"Se 4p": 86, "Bi 6s": 12, "the rest": 1}, "shares_of_the_lowest_empty_state_percent": {"Bi 6p": 57, "Se 4p": 17, "Y 4d": 2, "the rest": 24}}, "ground_state": {"method": "r²SCAN", "program": "our DFT code", "energy_above_hull_meV_per_atom": 4, "magnetic_order": "none"}, "notes_on_the_results": {"notes": ["Part of Y 4d lies far down, among the s bands, which pull its lower mark down to −12.0 eV, and can pull its centre too, which comes out at −3.28 eV, so neither is given as a value.", "Part of Bi 6p lies far down, among the s bands, which pull its lower mark down to −10.8 eV, and can pull its centre too, which comes out at −4.04 eV, so neither is given as a value."]}, "run_times": {"this_property": ["Our DFT code, r²SCAN single point with density of states (12 atoms, 100 k-points, 900-point k-mesh for the density of states): 48 s on 16 vCPUs (Intel Xeon)."]}}